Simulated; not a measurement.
{"formula": "CsUI6", "space_group": "R-3", "property": "Bader charges", "method": {"name": "r²SCAN+U (U = 1 eV on uranium), with Bader's analysis of the density", "program": "our DFT code", "known_error": "In our tests on over 100 crystals, our DFT code's and VASP's mean charges of an element differed by 0.01 e in the median, and by about 0.3 e at most, in perchlorates, where our DFT code's match a calculation with all the electrons."}, "notes": ["A Bader charge is not an oxidation state: in a salt it's usually smaller, and in an alloy it also counts how the atoms share the space.", "Our own script averages the atoms' charges, and gives any maximum of the density on a bond between two like atoms of a non-metal or metalloid to those atoms.", "The values leave out spin–orbit coupling.", "The remaining notes are on the crystal's structure and ground state.", "The ground state's moments on uranium are the spins alone, without the orbital moments that spin–orbit coupling brings. The real moments on uranium, and their order, may be quite different, or they may vanish.", "An order of f orbitals can distort a crystal far more here than it really does.", "In our tests on UO₂, CeO₂ and CeF₃, the gap in r²SCAN+U was about 1 to 3 eV too narrow (against the measured gaps in Chen and Kaltsoyannis, J. Phys. Chem. C 126, 11426, 2022; Lukens et al., Chemical Science, 2023; and Itoh et al., Journal of Luminescence, 2009).", "With spin–orbit coupling a gap in r²SCAN+U is usually too narrow, so it needn't be nearer the real one than the gap without.", "r²SCAN+U can choose the wrong magnetic order, or give one to a crystal that really has none."], "values": {"mean_charges_e": {"Cs": 0.87, "U": 2.02, "I": -0.48}, "mean_basin_volumes_Å3": {"Cs": 44.2, "U": 20.7, "I": 52.5}}, "structure": {"cell": {"a": 11.429, "c": 10.182}, "sites": [["Cs", "3a", 0, 0, 0], ["U", "3b", 0, 0, 0.5], ["I", "18f", 0.0556, 0.2312, 0.6679]], "relaxed_in": "r²SCAN+U (U = 1 eV on uranium)", "starting_structure": "a calculated one from the Alexandria database"}, "ground_state": {"method": "r²SCAN+U", "program": "our DFT code", "energy_above_hull_meV_per_atom": 18, "magnetic_order": "antiferromagnetic"}, "notes_on_the_results": {"notes": ["The remaining notes are on the crystal's structure and ground state.", "The crystal's relaxation began in space group C2/m with 8 atoms in the primitive cell, and didn't keep that symmetry, though it ended within 0.03 Å of some that it had lacked."]}, "run_times": {"this_property": ["Our DFT code, r²SCAN+U single point with Bader charges (16 atoms, 48 k-points, spin-polarised): 79 s on 16 vCPUs (Intel Xeon)."]}}